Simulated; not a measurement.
{"formula": "Sb2I2F11", "space_group": "C2", "property": "plasma frequency and Fermi velocity", "method": {"name": "r²SCAN+rVV10", "program": "The DFT code and BoltzTraP2 26.3.1", "known_error": "In our tests on 28 metals, its plasma frequencies missed the measured ones by 13% in the median and were mostly too high, most of all in the magnets Fe and FeSn, at 1.7 and 2.6 times the measured."}, "notes": ["BoltzTraP2 interpolated the bands from 14274 irreducible k-points. The sums over the Fermi surface are at 300 K, without spin–orbit coupling. The plasma frequency is Drude's, unscreened. All electrons are taken to have one mean free path λ, which isn't calculated. Correlations that make electrons heavier are left out."], "caution": "Some of these results are doubtful; see the notes after them.", "structure": {"cell": {"a": 13.114, "b": 8.446, "c": 4.913, "beta": 108.94}, "sites": [["Sb", "4c", 0.1514, 0, 0.9808], ["I", "4c", 0.0639, 0.492, 0.3411], ["F", "2a", 0, 0.0375, 0], ["F", "4c", 0.0945, 0.8181, 0.7692], ["F", "4c", 0.1082, 0.1258, 0.6507], ["F", "4c", 0.1833, 0.8779, 0.317], ["F", "4c", 0.19, 0.1818, 0.2078], ["F", "4c", 0.2059, 0.4803, 0.0308]], "relaxed_in": "r²SCAN+rVV10", "starting_structure": "a calculated one from the Materials Project"}, "values": {"plasma_frequency_eV": 1.9, "rms_fermi_velocity_1e5_m_per_s": 3.33, "resistivity_times_mean_free_path_1e-16_ohm_m2": 76.5, "lowest_plasma_frequency_eV": 0.08, "highest_plasma_frequency_eV": 3.28, "resistivity_times_mean_free_path_along_best_axis_1e-16_ohm_m2": 25.9, "resistivity_times_mean_free_path_along_worst_axis_1e-16_ohm_m2": null}, "ground_state": {"method": "r²SCAN+rVV10", "program": "dft", "energy_above_hull_meV_per_atom": 6, "magnetic_order": "none"}, "notes_on_the_results": {"notes": ["The plasma frequency is 3.28 eV along c, 0.08 along b and 0.08 normal to the bc plane, with a root mean square of 1.90. On their own k-mesh, these sums have 0.21 states per eV and atom at the Fermi level.", "The resistivity times λ is 25.9 × 10⁻¹⁶ Ω m² along c, 2900 along b and 3200 normal to the bc plane, with a harmonic mean of 76.5. A product of over 999 isn't given as a value, since it is only rough, and the k-mesh's noise can make it far too low.", "A plasma frequency under 0.2 eV may be mostly the k-mesh's noise.", "Its free electrons move almost only along one direction. Such a metal often opens a gap by a Peierls distortion, which needs a larger cell or less symmetry than the relaxation allows.", "The remaining notes are on the crystal's structure and ground state.", "In our runs, under 1% of the halogen-rich crystals that began from a measured structure were metals without moments. So the real crystal may distort, split its valences or take moments, and have a gap, though HSE06 seldom opened one in such a metal's own structure."]}, "run_times": {"this_property": ["r²SCAN+rVV10 single point with band energies, 26 runs (15 atoms, 192 k-points): from 20 s (bands at 88 k-points) to 1.9 min (bands at 1,166 k-points) on 16 vCPUs (AMD EPYC), summing to 28 min.", "BoltzTraP2, band interpolation and Boltzmann transport, 4 runs (15 atoms, 2 bands): from 2 s (88 irreducible k-points) to 14 s (1,801 irreducible k-points) on 4 vCPUs (AMD EPYC), summing to 22 s.", "BoltzTraP2, band interpolation and Boltzmann transport, 2 runs (15 atoms, 2 bands): 51 s (4,666 irreducible k-points) and 11 min (14,274 irreducible k-points) on 32 vCPUs (Intel Xeon).", "Together these used 14 vCPU-hours."]}}